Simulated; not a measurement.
{"formula": "Cs2PbHgF6", "space_group": "Fm-3m", "property": "band gap", "method": {"name": "HSE06, without phonons or spin–orbit coupling, but for the values that name the coupling", "program": "dft", "known_error": "In our tests on 150 semiconductors to which it gave 1 to 4 eV, HSE06 missed the measured gap by 0.3 eV on average, and was up to about 1 eV too narrow in ionic ones."}, "notes": ["HSE06's band edges were sought on its k-mesh, at points where the ground state's bands lie at or near their edges, and where its own levels pointed to a narrower gap. So a place that symmetry doesn't fix is usually taken from those bands, and is only rough.", "The change that spin–orbit coupling makes to the gap is from HSE06 made self-consistent with it.", "In our tests on five halides of Tl or Pb, HSE06's gap with the coupling was 0.4 to 1.0 eV narrower than the measured one.", "Coordinates of k are in the reciprocal axes of the conventional cell."], "values": {"band_gap_eV": 3.5, "gap_type": "indirect", "valence_top_at": "X", "conduction_bottom_at": "L", "least_direct_gap_eV": 4.29, "least_direct_gap_at": "near k = (0.9, 0.52, 0.05)", "band_gap_with_spin_orbit_eV": 3.36, "least_direct_gap_with_spin_orbit_eV": 4.19}, "structure": {"cell": {"a": 9.41}, "sites": [["Cs", "8c", 0.25, 0.25, 0.25], ["Pb", "4a", 0, 0, 0], ["Hg", "4b", 0.5, 0.5, 0.5], ["F", "24e", 0.2555, 0, 0]], "relaxed_in": "r²SCAN", "starting_structure": "a calculated one from the Open Quantum Materials Database"}, "ground_state": {"method": "r²SCAN", "program": "dft", "energy_above_hull_meV_per_atom": 3, "band_gap_eV": 2.55, "band_gap_with_spin_orbit_eV": 2.42, "magnetic_order": "none"}, "run_times": {"this_property": ["HSE06 single point with band energies, 2 runs (10 atoms): 7 s (16 k-points, bands at 2 k-points) and 20 s (4×4×4 k-mesh, bands at 1 k-point) on 16 vCPUs.", "HSE06+SOC single point with band energies (10 atoms, 16 k-points, bands at 2 k-points): 49 s on 16 vCPUs (AMD EPYC).", "Together these used 20 vCPU-minutes."]}}